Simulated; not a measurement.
{"step": "AlH(CH3)Cl* → Al(CH3)Cl* + H*", "face": "η₂-CuAl(001)", "about": "Part of a network of reactions for the thermal atomic layer deposition of CuAl on itself. The slab was cut from the crystal at rev-vdW-DF2's lattice (a = 12.064, b = 4.085, c = 6.914 Å), and is 11.3 Å thick, with its lowest 70% of atoms held and Al and Cu outermost. That cell is monoclinic, with β = 124.9°. In rev-vdW-DF2 it had the lowest surface energy of 43 endings of 6 low-index faces that aren't polar, each in its smallest cell, at chemical potentials midway between those of the film's equilibria with its two neighbouring solids. In rev-vdW-DF2's tests of this slab with Cl, CO and an adatom, a finer k-mesh than the energies' moved an energy of adsorption by up to 0.02 eV (1.6%), a wider cell (where the site was the same) by 0.01 eV (1.1%), and more held layers by 0.05 eV (3.6%), where the percentages are of those energies' mean size. The film is taken to be this form of the crystal, though it may grow in another, or be amorphous.", "method": "Plane-wave PAW DFT in our DFT code. rev-vdW-DF2 made the structures and vibrations, from starts that learned potentials proposed, and r²SCAN+rVV10, optB88-vdW and RPBE are single points on those structures. optB88-vdW is close kin to rev-vdW-DF2, so their agreement shows little, and RPBE has no dispersion, so it binds large fragments too weakly. A star marks what is adsorbed. Each fragment is alone in its cell on a clean face, where a film that grows is crowded and rough. Energies are electronic, with no zero-point energy unless they say so. The slab is Al60Cu55, with its lowest 80 atoms held, in a cell of 1.23 nm² by 30 Å, with a dipole correction. Its k-mesh is 2×2 shifted for structures and 3×3 shifted for energies, which are extrapolated from a Gaussian smearing of 0.2 eV. Each energy had a search for lower electronic states. rev-vdW-DF2's also tested for a magnet, and the other methods have spin only where it found one. Wavenumbers are with the slab held still, so by the reduced mass the stretch of a bond to one of its atoms is too low, by up to about half where that atom is much the lighter. Reactants and products are each at their lowest found, and apart, from runs that aren't among those timed here. Free molecules and solids were relaxed in rev-vdW-DF2 too, in cells and meshes of their own, and each method has one cutoff for them and the slab. Atoms count as bonded within 1.22 times the sum of their covalent radii plus 0.1 Å, and hollows of different stacking aren't told apart.", "search": "The learned potential PET-MAD began 18 scans and 40 guesses with the bonds half made, and refined the lowest, which it also tried at 24 other places. Another learned potential climbed from 32 copies of the lowest tops. DFT tried 5 of the lowest paths, and a lower one may exist. Moves between sites and conformers are taken to be faster than the step. One calculator jumped between all these structures, which is the likely cause of any warning on its trajectory's energy.", "known_errors": ["Against 15 barriers of small molecules on Ru, Rh, Ir and NiAl, derived from measurements (three are those of functionals that match molecular beams, one of them RPBE), the mean absolute error was 0.41 eV (46% of the mean size) in rev-vdW-DF2, 0.50 (55%) in r²SCAN+rVV10, 0.35 (39%) in optB88-vdW and 0.16 (18%) in RPBE. On average rev-vdW-DF2 put the 7 from the gas 0.56 eV (77%) too low, the 5 splittings on the surface 0.29 eV (31%) too low and the 3 recombinations 0.28 eV (22%) too high. In rev-vdW-DF2, 29 differences between them of over 0.2 eV (0.87 on average) were 58% off, and 86% had the right sign. So rev-vdW-DF2 missed our pass mark (0.2 eV and 25%, with differences under 50% off and 85% right in sign). RPBE met it. Trends between faces are barely tested. No measured case had a halogen, a precursor or a large ligand, or was on Mo or a silicide.", "In all 26 whole reactions that were checked against tabulated enthalpies (of metal halides, carbonyls and RuO₄), all four methods put the way from the gaseous precursor to the film too far uphill, by a mean 1.6 to 1.9 eV a molecule (47% to 57% of the mean size). Their spread doesn't show this error, and how it's shared among the steps is unknown.", "A random 162 steps were searched again on PET-MAD alone, about three times as hard and from another seed. In rev-vdW-DF2 its top was over 0.1 eV lower (about 14% of a typical barrier) in 24, and that much higher in 11. Only 10 of the lower ones were converged saddles that lead to the products, and those were at most 0.5 eV lower.", "As a test of the program alone, VASP made r²SCAN+rVV10 single points on the same structures for 1099 steps of smaller fragments without spin. Its barriers differed from our DFT code's by a mean 0.004 eV (0.6% of their mean size), and by at most 0.03."], "outcome": "The top is a saddle that was converged on DFT's forces, with a negative curvature along its mode. DFT relaxations from its two sides gave the structures before and after it. Those could stop at 0.05 eV/Å, so either may be a shelf and no true minimum.", "top_above_the_reactants_eV": {"rev-vdW-DF2": 0.73, "r²SCAN+rVV10": 0.86, "optB88-vdW": 0.76, "RPBE": 0.74, "range": "0.13 eV, 17% of their mean size (0.13 eV without RPBE)"}, "top_above_the_free_molecule_eV": {"rev-vdW-DF2": -1.32, "r²SCAN+rVV10": -1.41, "optB88-vdW": -1.34, "RPBE": -0.64, "range": "0.77 eV, 65% of their mean size (0.09 eV without RPBE)", "signs": "agree"}, "reaction_energy_eV": {"rev-vdW-DF2": 0.29, "r²SCAN+rVV10": 0.48, "optB88-vdW": 0.24, "RPBE": 0.27, "range": "0.24 eV, 75% of their mean size (0.24 eV without RPBE)", "signs": "agree"}, "rates": {"about": "By transition-state theory, at kT/h over the highest in free energy of the top and the two sides, with no tunnelling, diffusion or count of equivalent paths. Where two fragments meet, a constant is per site, and is to be multiplied by both coverages. The adsorbate's atoms vibrate harmonically on a rigid slab, with imaginary modes and those under 50 cm⁻¹ raised to that, which understates the entropy of what is loosely bound.", "°C": [200, 300, 400], "forward": {"rev-vdW-DF2_zero_point_change_to_the_top_eV": -0.07, "rev-vdW-DF2_prefactor_over_the_top_at_300_°C_per_s": "9.8e+12", "log10_rate_constant_per_s": {"rev-vdW-DF2": [5.8, 7.1, 8.0], "r²SCAN+rVV10": [4.4, 6.0, 7.1], "optB88-vdW": [5.5, 6.9, 7.9], "RPBE": [5.8, 7.1, 8.0], "range": [1.4, 1.1, 0.9], "range_without_RPBE": [1.4, 1.1, 0.9]}}, "backward": {"rev-vdW-DF2_zero_point_change_to_the_top_eV": -0.03, "rev-vdW-DF2_prefactor_over_the_top_at_300_°C_per_s": "4.4e+12", "log10_rate_constant_per_s": {"rev-vdW-DF2": [8.2, 9.0, 9.5], "r²SCAN+rVV10": [8.8, 9.5, 10.0], "optB88-vdW": [7.4, 8.3, 9.0], "RPBE": [8.0, 8.8, 9.4], "range": [1.4, 1.2, 1.0], "range_without_RPBE": [1.4, 1.2, 1.0]}}, "from_the_gas": {"about": "Of an ideal gas that is trapped at every collision, and then either leaves or takes this step, on 15 sites a nm².", "collisions_per_site_and_s_at_10_Pa": [9100.0, 8300.0, 7600.0], "log10_chance_per_collision": {"rev-vdW-DF2": [0.0, 0.0, 0.0], "r²SCAN+rVV10": [0.0, 0.0, 0.0], "optB88-vdW": [0.0, 0.0, 0.0], "RPBE": [0.0, -0.1, -0.2], "range": [0.0, 0.1, 0.2], "range_without_RPBE": [0.0, 0.0, 0.0]}}}, "in_rev-vdW-DF2": {"apart": {"AlH(CH3)Cl*": "Al to 2 Al and 1 Cu; Cl to 1 Al; H to 1 Al", "Al(CH3)Cl*": "Al to 2 Al and 1 Cu; Cl to 1 Al", "H*": "H to 1 Al"}, "along_the_path": {"before": {"eV_against_the_top_on_the_structures_mesh": -0.24, "parting_Al1–H7_Å": 1.76, "bonded": "Al to 1 Al and 1 Cu; Cl to 1 Al; H to 1 Cu"}, "top": {"eV_against_the_top_on_the_structures_mesh": 0.0, "parting_Al1–H7_Å": 2.15, "bonded": "Al to 1 Al and 1 Cu; Cl to 1 Al; H to 1 Cu"}, "after": {"eV_against_the_top_on_the_structures_mesh": -0.05, "parting_Al1–H7_Å": 2.65, "bonded": "Al to 2 Al and 1 Cu; Cl to 1 Al; H to 1 Al and 1 Cu"}}, "at_the_top": {"bonds_to_the_slab_Å": {"Al1–Cu(s)": [2.5], "Al1–Al(s)": [2.55], "Cl6–Al(s)": [2.33], "H7–Cu(s)": [1.57]}, "own_bonds_Å": {"Al1–C2": 1.97, "C2–H3": 1.1, "C2–H4": 1.1, "C2–H5": 1.1, "Al1–Cl6": 2.4}, "bader_charge_e": "not given, as its basins were doubtful", "work_function_eV": {"clean": 4.09, "with_it": 4.32}, "d_band_centre_of_the_bonded_atoms_when_clean_eV": -3.45, "largest_move_of_a_slab_atom_Å": 0.34, "wavenumbers_cm-1": "313i 63 76 90 99 132 152 202 223 273 555 621 632 673 1167 1398 1400 1563 2935 3009 3022", "structure_Å": "Al1 0.00 0.00 2.07; C2 -0.14 -0.56 3.95; H3 -1.08 -1.10 4.12; H4 -0.11 0.31 4.63; H5 0.69 -1.23 4.23; Cl6 1.77 1.61 2.30; H7 -1.11 -1.72 1.42; Cu(s) -0.26 -1.52 0.11; Al(s) -1.39 1.02 0.20; Al(s) 2.00 2.38 0.11"}}, "notes": ["No barrier was sought between the gas and its adsorbed state."], "run_times": ["a search for a fragment's poses with the learned potential PET-MAD (122 atoms): 728 s on 16 vCPUs (Intel Xeon).", "a search for a step's saddles with the learned potential PET-MAD (122 atoms): 1,735 s on 16 vCPUs (AMD EPYC).", "rev-vdW-DF2 search for a saddle and its ends in our DFT code, with the learned potential PET-MAD choosing the steps, 2 runs (122 atoms): 400 to 983 s each on 16 vCPUs (AMD EPYC).", "rev-vdW-DF2 relaxation of a slab in our DFT code (115 atoms): 109 s on 16 vCPUs (Intel Xeon).", "rev-vdW-DF2 single point on a slab in our DFT code, with a search for lower electronic states, 3 runs (115 to 122 atoms): 36 to 807 s each on 16 vCPUs (AMD EPYC, Intel Xeon).", "r²SCAN+rVV10 single point on a slab in our DFT code, with a search for lower electronic states, 2 runs (115 to 122 atoms): 228 to 259 s each on 16 vCPUs (AMD EPYC).", "optB88-vdW single point on a slab in our DFT code, with a search for lower electronic states, 2 runs (115 to 122 atoms): 85 to 135 s each on 16 vCPUs (AMD EPYC, Intel Xeon).", "RPBE single point on a slab in our DFT code, with a search for lower electronic states, 2 runs (115 to 122 atoms): 85 to 90 s each on 16 vCPUs (AMD EPYC).", "searches for saddles and their ends with a learned potential, and not DFT (122 atoms): 12 s on one shared H100.", "rev-vdW-DF2 force constants of an adsorbate by finite differences in our DFT code, 2 runs (122 atoms): 808 to 1,260 s each on 16 vCPUs (Intel Xeon)."]}